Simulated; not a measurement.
{"formula": "Bi2Sn3Te6", "space_group": "R-3m", "property": "dielectric response", "method": {"name": "r²SCAN perturbation theory for the field, and r²SCAN+rVV10 finite displacements for the vibrations, at 0 K", "program": "dft", "known_error": "In our tests of r²SCAN on salts of Pb or Bi, without spin–orbit coupling, the static permittivity was typically 17% from the measured one and up to 68% (12 crystals), and the electronic permittivity was typically 26% too low where it was over 10 (6 crystals)."}, "notes": ["The indices and the reflectance, at normal incidence, hold well below the gap and above the vibrations, and the polarisability is by Clausius and Mossotti's relation. A single permittivity is a mean over directions, and the single index and the reflectance follow from the mean electronic permittivity. The principal indices are listed lowest first, and the birefringence is their spread.", "Tensors have x along a and y in the plane of a and b, and a Born tensor is that of the atom at its site's listed position, with a row for each direction of the field. An element's sites are numbered in the structure's order.", "The listed frequencies are harmonic, at Γ and transverse, with each degenerate set given once. Stability away from Γ wasn't calculated.", "The remaining notes are on the crystal's structure and ground state.", "Without spin–orbit coupling, the gap in r²SCAN+rVV10 of a compound of Pb, Bi or Po can be far wider than the real one, as it is in PbTe and Bi₂Te₃.", "With spin–orbit coupling a gap in r²SCAN+rVV10 is usually too narrow, so it needn't be nearer the real one than the gap without."], "caution": "Some of these results are doubtful; see the notes after them.", "structure": {"cell": {"a": 4.439, "c": 64.201}, "sites": [["Bi", "6c", 0, 0, 0.4512], ["Sn", "3a", 0, 0, 0], ["Sn", "6c", 0, 0, 0.2756], ["Te", "6c", 0, 0, 0.0861], ["Te", "6c", 0, 0, 0.1893], ["Te", "6c", 0, 0, 0.3621]], "relaxed_in": "r²SCAN+rVV10", "starting_structure": "a calculated one, made by putting other elements into a structure from the Materials Project or the Crystallography Open Database and relaxing it with the learned potential PET-OMat"}, "values": {"static_permittivity": 291, "electronic_permittivity": 36.2, "ionic_permittivity": 255, "refractive_index": 6.01, "principal_refractive_indices": [5.364, 6.314, 6.314], "birefringence": 0.95, "reflectance_below_the_gap": 0.511, "electronic_polarisability_Å3_per_formula_unit": 80.3, "static_permittivity_tensor": [[409, 0, 0], [0, 409, 0], [0, 0, 54.8]], "electronic_permittivity_tensor": [[39.9, 0, 0], [0, 39.9, 0], [0, 0, 28.8]], "born_charges_e": [{"site": "Bi", "mean": 7.33, "tensor": [[8.78, 0, 0], [0, 8.78, 0], [0, 0, 4.45]]}, {"site": "Sn1", "mean": 6.44, "tensor": [[7.27, 0, 0], [0, 7.27, 0], [0, 0, 4.78]]}, {"site": "Sn2", "mean": 6.34, "tensor": [[7.05, 0, 0], [0, 7.05, 0], [0, 0, 4.91]]}, {"site": "Te1", "mean": -6.37, "tensor": [[-6.81, 0, 0], [0, -6.81, 0], [0, 0, -5.49]]}, {"site": "Te2", "mean": -4.25, "tensor": [[-5.62, 0, 0], [0, -5.62, 0], [0, 0, -1.5]]}, {"site": "Te3", "mean": -6.28, "tensor": [[-7.03, 0, 0], [0, -7.03, 0], [0, 0, -4.77]]}], "infrared_active_frequencies_cm-1": [34, 38, 49, 69, 90, 93, 104, 104, 134, 140], "permittivity_that_each_adds": [1.65, 244, 0.45, 0.45, 6.05, 0.36, 2.15, 0.23, 0.0, 0.01], "other_optical_frequencies_cm-1": [21, 33, 53, 77, 80, 100, 108, 112, 137, 140], "highest_polar_longitudinal_frequency_cm-1": 141}, "ground_state": {"method": "r²SCAN+rVV10", "program": "dft", "energy_above_hull_meV_per_atom": 3, "magnetic_order": "none"}, "notes_on_the_results": {"notes": ["The least direct gap is only 0.46 eV in r²SCAN+rVV10, whose gaps are usually too narrow, and spin–orbit coupling is left out, so the electronic permittivity and the figures that follow from it may be far off.", "Of the 255 that the ions add to the mean permittivity, 244 comes from the vibration at 38 cm⁻¹ (kinetic energy 52% Te, 30% Sn and 18% Bi). The lowest vibration that adds 0.1 or more is at 34 cm⁻¹ (41% Sn, 30% Bi and 28% Te), and adds 1.65. The polar vibrations' mean frequency, weighted by what each adds and taken over inverse squares, is 39 cm⁻¹.", "The lowest optical vibration's kinetic energy is 57% Bi, 31% Te and 12% Sn, and the highest one's 52% Te and 39% Bi.", "Spin–orbit coupling closes the gap in r²SCAN+rVV10, so these values, which leave it out, may be far off.", "The structure's symmetry forbids piezoelectricity.", "The remaining notes are on the crystal's structure and ground state.", "Spin–orbit coupling takes the ground state's density of states at the Fermi level from 0.00 to 0.04 per eV per atom."]}, "run_times": {"this_property": ["r²SCAN+rVV10 finite-difference Γ-point phonons with their ground state, 2 runs (11 atoms): 93 s (169 k-points) and 3.2 min (484 k-points) on 16 vCPUs (AMD EPYC).", "r²SCAN DFPT permittivity and Born charges with their ground state (11 atoms, 169 k-points, 1,323-point k-mesh for the density and further k-points of its own for the field's response): 2.8 min on 16 vCPUs (AMD EPYC).", "Together these used 2.0 vCPU-hours."]}}